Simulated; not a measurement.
{"formula": "Li3TlRh2O6", "space_group": "C2/m", "property": "orbital make-up of the electronic states", "method": {"name": "r²SCAN, with Löwdin's projections of the states", "program": "our DFT code", "known_error": "In our tests on 61 crystals, our DFT code and VASP agreed within 0.05 eV on a centre and 1 point on a share nine times in ten, but another choice of orbitals often changes a share by 10 to 60% of itself, and typically moves a centre by 0.1 eV, or by 0.3 for an early metal's d and 0.7 for a metal's p."}, "notes": ["Our DFT code projects the states on free atoms' orbitals, made orthogonal by Löwdin's method, and our own script averages over energy, so counts and shares are approximate.", "A shell's centre is the mean energy of the middle 80% of its filled states, over all its element's atoms, and its marks are the means around their 10% and 90% points. Its count includes its share of the bonds, so a formally empty shell has one too.", "What a shell has below the lowest energy that is counted, as in the 2s bands of N, O and F, is left out, so its count can be short.", "Energies are from the valence-band top, and states are counted down to −12 eV, or −17 for Tl 6s. A shell may have gaps between its marks, so its centre is a mean and needn't be a level. Weight in a distant band can pull a mark far out, and the centre too.", "The shares of the highest filled and the lowest empty state are means over any states that are degenerate with them. Those within 0.3 eV can differ, since a flatter band nearby can outweigh that state.", "The rest of the states lies in shells that aren't named, such as most elements' outer s, or in no orbital, as between the atoms. Most metals' empty p shells aren't projected on, so their neighbours' counts and shares take in part of that weight.", "These states are calculated without spin–orbit coupling, which would split Tl 6p.", "The remaining notes are on the crystal's structure and ground state.", "In our tests on compounds of Rh, Ir, Pd, Pt or Au with oxygen or a halogen, the gap in r²SCAN was typically 30 to 50% narrower than HSE06's, which may itself be too wide."], "structure": {"cell": {"a": 5.401, "b": 9.533, "c": 5.073, "beta": 108.33}, "sites": [["Li", "2a", 0, 0, 0], ["Li", "4g", 0, 0.3078, 0], ["Tl", "2d", 0, 0.5, 0.5], ["Rh", "4h", 0, 0.1661, 0.5], ["O", "4i", 0.2048, 0, 0.7325], ["O", "8j", 0.2471, 0.3194, 0.733]], "relaxed_in": "r²SCAN", "starting_structure": "a calculated one from the Alexandria database"}, "values": {"filled_shells": {"Tl 6s": {"electrons_per_atom": 0.9, "centre_eV": -5.77, "lower_mark_eV": -7.5, "upper_mark_eV": -0.7}, "Tl 6p": {"electrons_per_atom": 0.7, "centre_eV": -4.89, "lower_mark_eV": -6.0, "upper_mark_eV": -2.6}, "Rh 4d": {"electrons_per_atom": 7.3, "centre_eV": -2.17, "lower_mark_eV": -5.7, "upper_mark_eV": -0.2}, "O 2p": {"electrons_per_atom": 5.0, "centre_eV": -3.85, "lower_mark_eV": -6.0, "upper_mark_eV": -1.4}}, "shares_within_0.3_eV_of_the_valence_band_top_percent": {"Rh 4d": 67, "O 2p": 31, "Tl 6p": 1, "the rest": 2}, "shares_within_0.3_eV_of_the_conduction_band_bottom_percent": {"Rh 4d": 45, "O 2p": 27, "Tl 6s": 7, "Tl 6p": 3, "the rest": 18}, "shares_of_the_highest_filled_state_percent": {"Rh 4d": 60, "O 2p": 38, "Tl 6p": 1, "the rest": 1}, "shares_of_the_lowest_empty_state_percent": {"O 2p": 33, "Tl 6s": 23, "Rh 4d": 6, "the rest": 38}}, "ground_state": {"method": "r²SCAN", "program": "our DFT code", "energy_above_hull_meV_per_atom": 48, "magnetic_order": "none"}, "run_times": {"this_property": ["Our DFT code, r²SCAN single point with density of states (12 atoms, 180 k-points, 12×12×12 k-mesh for the density of states): 18 s on 16 vCPUs (Intel Xeon)."]}}